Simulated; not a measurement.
{"formula": "K2Pa2NpSe6", "space_group": "C2/m", "property": "band gap", "method": {"name": "HSE06, without phonons or spin–orbit coupling", "program": "dft", "known_error": "We have no test on such magnets, and in our tests on four magnetic dioxides of actinides HSE06 missed the measured gap by 0.3 eV on average."}, "notes": ["Whether the gap is direct is judged in the zone of the magnetic cell, which is twice as large as the crystal's primitive cell and folds its bands.", "HSE06 with spin–orbit coupling isn't set up here for magnets.", "Spin–orbit coupling, which is left out, splits a partly filled f shell, and may change this gap markedly.", "The remaining notes are on the crystal's structure and ground state.", "Few compounds of Pa have been made, so a missing competing phase is likelier than usual.", "A partly filled 5f shell has several states in r²SCAN, and a calculation can end in one that is up to 0.1 eV per atom above the lowest, with another gap and another ranking of the magnetic orders.", "The ground state's moments on protactinium and neptunium are the spins alone, without the orbital moments that spin–orbit coupling brings. The real moments on protactinium and neptunium, and their order, may be quite different, or they may vanish.", "r²SCAN puts the filled 5f levels of protactinium and neptunium too high and the empty ones too low, so the real gap may be much wider than r²SCAN's.", "r²SCAN+rVV10 can choose the wrong magnetic order, or give one to a crystal that really has none."], "caution": "The crystal's structure or ground state is in some doubt; see the notes after the results.", "values": {"band_gap_eV": 0.33, "gap_type": "indirect", "least_direct_gap_eV": 0.37, "band_gap_with_spin_orbit_eV": null}, "structure": {"cell": {"a": 7.365, "b": 12.64, "c": 8.03, "beta": 107.21}, "sites": [["K", "4g", 0, 0.167, 0], ["Pa", "4h", 0, 0.3387, 0.5], ["Np", "2c", 0, 0, 0.5], ["Se", "4i", 0.2632, 0, 0.2868], ["Se", "8j", 0.2351, 0.1708, 0.7058]], "relaxed_in": "r²SCAN+rVV10", "starting_structure": "a calculated one from the Alexandria database"}, "ground_state": {"method": "r²SCAN+rVV10", "program": "dft", "energy_above_hull_meV_per_atom": 53, "band_gap_eV": 0.18, "band_gap_with_spin_orbit_eV": 0.0, "magnetic_order": "antiferromagnetic", "kind_of_order_is_decided_in_this_method": false}, "notes_on_the_results": {"notes": ["The remaining notes are on the crystal's structure and ground state.", "The magnetic order is undecided, since the lowest states are too close to rank with confidence."]}, "run_times": {"this_property": ["HSE06 single point with band energies, 3 runs (22 atoms, 12 k-points, spin-polarised): from 20 min (bands at 4 k-points) to 22 min (bands at 7 k-points) on 32 vCPUs (Intel Xeon), summing to 63 min.", "PBEsol+U single point, with its SCF unconverged (22 atoms, 4 k-points, spin-polarised): 2.0 min on 4 vCPUs (Intel Xeon).", "PBEsol+U single point, 2 runs (22 atoms, 4 k-points, spin-polarised): 68 s to 13 min each on 4 vCPUs (Intel Xeon).", "PBEsol+U search for the lowest filling of the orbitals (22 atoms, 4 k-points, spin-polarised, light settings): 12 min on 4 vCPUs (Intel Xeon).", "Together these used 35 vCPU-hours."]}}